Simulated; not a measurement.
{"formula": "Rb3PbGe2Cl9", "space_group": "P-3m1", "property": "effective masses", "method": {"name": "r²SCAN+rVV10 without spin–orbit coupling or phonons, as the bare bands' conductivity masses, averaged over each edge's carriers at 300 K", "program": "The DFT code and BoltzTraP2 26.3.1", "known_error": "Without spin–orbit coupling, masses in compounds of Tl, Pb, Bi, Po or At can be far off, and in our tests on two lead chalcogenides were about four times the measured ones or more."}, "notes": ["A carrier's mass is the harmonic mean over directions.", "The distance to the next band is the least at one k-point, among the states within 0.1 eV of the edge.", "Spin–orbit coupling on its heavy atoms can change the masses markedly.", "The remaining notes are on the crystal's structure and ground state.", "Without spin–orbit coupling, the gap in r²SCAN+rVV10 of a compound of Pb, Bi or Po can be far wider than the real one, as it is in PbTe and Bi₂Te₃.", "With spin–orbit coupling a gap in r²SCAN+rVV10 is usually too narrow, so it needn't be nearer the real one than the gap without."], "values": {"electron_mass_mₑ": 0.34, "electron_masses_by_direction_mₑ": {"in the ab plane": 0.35, "along c": 0.32}, "electron_density_of_states_mass_mₑ": 0.71, "effective_density_of_conduction_states_at_300_K_per_cm3": 1.5e+19, "conduction_bottom_at": "A", "distance_to_the_next_conduction_band_eV": 0.0, "hole_mass_mₑ": 0.13, "hole_masses_by_direction_mₑ": {"in the ab plane": 0.13, "along c": 0.12}, "hole_density_of_states_mass_mₑ": 0.12, "effective_density_of_valence_states_at_300_K_per_cm3": 1e+18, "valence_top_at": "A", "distance_to_the_next_valence_band_eV": 2.82}, "structure": {"cell": {"a": 7.495, "c": 9.353}, "sites": [["Rb", "1a", 0, 0, 0], ["Rb", "2d", "1/3", "2/3", 0.3052], ["Pb", "1b", 0, 0, 0.5], ["Ge", "2d", "1/3", "2/3", 0.8404], ["Cl", "3e", 0.5, 0, 0], ["Cl", "6i", 0.1721, 0.8279, 0.6805]], "relaxed_in": "r²SCAN+rVV10", "starting_structure": "a calculated one from the Alexandria database"}, "ground_state": {"method": "r²SCAN+rVV10", "program": "dft", "energy_above_hull_meV_per_atom": 64, "magnetic_order": "none"}, "notes_on_the_results": {"notes": ["Two bands meet at the conduction bottom, to within 5 meV."]}, "run_times": {"this_property": ["r²SCAN+rVV10 single point with band energies, 6 runs (15 atoms, 18 k-points): from 10 s (bands at 24 k-points) to 27 s (bands at 252 k-points) on 16 vCPUs, summing to 95 s.", "BoltzTraP2, band interpolation and Boltzmann transport (15 atoms, 4 bands, 629 irreducible k-points): 12 s on 4 vCPUs (AMD EPYC).", "Together these used 26 vCPU-minutes."]}}